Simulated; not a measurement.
{"layers_of": "C", "formula": "C", "series": "Only the coverage changes.", "face": "ε-TaN(10-11)", "about": "Part of a network of reactions for the thermal atomic layer deposition of TaN on itself. The slab was cut from the crystal at rev-vdW-DF2's lattice (a = 5.210, c = 2.913 Å), and is 9.2 Å thick, with its lowest 58% of atoms held and N outermost. In rev-vdW-DF2 it had the lowest surface energy of 12 endings with the film's own formula, of 4 low-index faces that aren't polar, each in its smallest cell. In rev-vdW-DF2's tests of this slab with Cl, CO and an adatom, a finer k-mesh than the energies' moved an energy of adsorption by up to 0.02 eV (0.7%), a wider cell (where the site was the same) by 0.006 eV (0.3%), and more held layers by 0.03 eV (1.1%), where the percentages are of those energies' mean size. Vibrations are taken on a rigid slab, so by the reduced mass the stretch of a bond to one of its N, other than H's, can be a quarter or more too low. The film is taken to be this form of the crystal, though it may grow in another, or be amorphous.", "method": "Plane-wave PAW DFT in our DFT code. rev-vdW-DF2 made the structures and vibrations, from starts that learned potentials proposed, and r²SCAN+rVV10, optB88-vdW and RPBE are single points on those structures. optB88-vdW is close kin to rev-vdW-DF2, so their agreement shows little. RPBE has no dispersion, so it binds large fragments too weakly, to the slab and to each other. A star marks what is adsorbed. Energies are electronic, with no zero-point energy unless they say so. PET-MAD ran with D3 dispersion. The slab is Ta48N48, with its lowest 56 atoms held, in a cell of 1.12 nm² by 25 Å, with a dipole correction. Its k-mesh is 2×2 shifted for structures and 3×3 shifted for energies, which are extrapolated from a Gaussian smearing of 0.2 eV. Each energy had a search for lower electronic states. rev-vdW-DF2's also tested for a magnet, and the other methods have spin only where it found one. Each layer is the lowest that was found with every copy whole and touching the slab, and with no atom of the slab over about 1.8 Å from its site. It has to repeat with the cell, so an order that doesn't fit is missed. Copies may not come within bonding distance, of about 1.25 single bonds, except by metal, Si or B atoms, or as bare P. Nothing here tests a layer against breaking up, or against a compound of the film.", "known_errors": ["Against 9 binding energies of H, O and small molecules on Ru, Rh and Ir, derived from measurements, the mean absolute error was 0.33 eV (29% of the mean size) in rev-vdW-DF2, 0.49 (43%) in r²SCAN+rVV10, 0.33 (29%) in optB88-vdW and 0.29 (25%) in RPBE. In rev-vdW-DF2, all of them were too strong. RPBE's error is mostly that of NH₃ and two alkanes, which it binds too weakly or not at all. In rev-vdW-DF2, 7 differences between them of over 0.2 eV (0.61 on average) were 25% off, and 100% had the right sign. So rev-vdW-DF2 missed our pass mark (0.2 eV and 25%, with differences under 50% off and 85% right in sign). Trends between faces are barely tested. No measured case had a halogen, a precursor or a large ligand, or was on Mo or a compound.", "Against the 7 densest layers seen in vacuum on Ru and Rh, the mean absolute error was 0.10 of a layer (17% of the mean size) in rev-vdW-DF2, 0.14 (23%) in r²SCAN+rVV10, 0.10 (17%) in optB88-vdW and 0.08 (14%) in RPBE. Ours end where one more molecule binds by under 30 kT, partly at assumed temperatures, and Cl's and Br's were 56% and 31% too dense in rev-vdW-DF2, though slow sticking may limit the measured ones. Against 2 measured falls of binding with coverage on Ru, the mean absolute error was 0.18 eV (41% of the mean size) in rev-vdW-DF2, 0.15 (34%) in r²SCAN+rVV10, 0.18 (40%) in optB88-vdW and 0.07 (16%) in RPBE. So rev-vdW-DF2 met our pass mark (20% in the layers, and 0.2 eV and 50% in the falls). No measured case was of a large ligand, or on Mo or a compound.", "For 42 random fragments and faces, a search twice as long from another seed differed by 0.010 eV a copy on average over 216 counts (4% of their mean change with coverage), and 0.24 at worst, where no atom of the slab had moved by over 0.8 Å. Where one had, it was 0.037 eV a copy on average over 69 counts (11% of their mean change with coverage), and 0.23 at worst.", "In 54 random cases with no spin in the narrower cells, VASP's r²SCAN+rVV10 gave the changes in a copy's mean energy with coverage within 0.011 eV of this program's on average (2.4% of their mean size), and 0.05 eV at worst."], "search": "At each count the learned potential PET-MAD began 64 to 128 relaxations, of ordered and random arrangements and of changes to the lowest. Another learned potential also ranked the lowest, with short anneals. DFT relaxed up to 4 of each count, and a lower one may exist.", "reaction": "CH4(g) → C* + 2 H2(g)", "how_to_read": "A further copy's energy is the mean for those added since the row before. Structures have z from the clean slab's highest atom. Only the last listed copy vibrates, with everything else still, and it needn't be a typical one.", "clean_face_in_rev-vdW-DF2": {"sides_Å": [[10.74, 0.0], [0.0, 10.42]], "repeats_of_its_smallest_cell": 4, "work_function_eV": 4.28, "highest_atoms_Å": "N 3.90 6.23 -2.36; N 9.27 8.84 -2.36; N 3.90 1.02 -2.36; N 9.27 3.63 -2.36; N 3.04 3.61 -1.82; N 8.41 6.21 -1.82; N 3.04 8.82 -1.82; N 8.41 1.00 -1.82; Ta 4.98 2.63 -1.22; Ta 10.35 5.23 -1.22; Ta 4.98 7.84 -1.22; Ta 10.35 0.02 -1.22; Ta 1.49 2.60 -0.89; Ta 6.86 5.21 -0.89; Ta 1.49 7.81 -0.89; Ta 6.86 0.00 -0.89; N 1.63 5.80 -0.83; N 7.01 8.41 -0.83; N 1.64 0.59 -0.83; N 7.01 3.20 -0.83; Ta 3.73 5.24 -0.56; Ta 9.10 7.85 -0.56; Ta 3.73 0.03 -0.56; Ta 9.10 2.64 -0.56; N 10.74 3.59 0.00; N 5.37 6.20 0.00; N 10.74 8.80 0.00; N 5.37 0.99 0.00"}, "layers": [{"copies": 1, "per_nm²": 0.9, "each_further_copy_eV": {"rev-vdW-DF2": 1.76, "r²SCAN+rVV10": 1.89, "optB88-vdW": 1.68, "RPBE": 1.99, "range": "0.31 eV, 17% of their mean size (0.21 eV without RPBE)", "signs": "agree"}, "in_rev-vdW-DF2": {"copies_by_their_bonds": {"C to 3 Ta": 1}, "bonds_to_the_slab_Å": {"C–Ta": "2.08 to 2.24"}, "mean_bader_charge_e": -1.37, "work_function_eV": 4.6, "largest_move_of_a_slab_atom_Å": 0.23, "the_last_copy's_wavenumbers_cm-1": "379 470 586", "structure_Å": "C 8.78 5.81 0.36"}}, {"copies": 4, "per_nm²": 3.6, "each_further_copy_eV": {"rev-vdW-DF2": 1.91, "r²SCAN+rVV10": 2.05, "optB88-vdW": 1.84, "RPBE": 2.18, "range": "0.34 eV, 17% of their mean size (0.21 eV without RPBE)", "signs": "agree"}, "mean_of_all_copies_eV": {"rev-vdW-DF2": 1.87, "r²SCAN+rVV10": 2.01, "optB88-vdW": 1.8, "RPBE": 2.14}, "in_rev-vdW-DF2": {"copies_by_their_bonds": {"C to 3 Ta": 4}, "bonds_to_the_slab_Å": {"C–Ta": "2.06 to 2.20"}, "to_the_nearest_other_copy_Å": "5.21", "mean_bader_charge_e": -1.33, "work_function_eV": 5.54, "largest_move_of_a_slab_atom_Å": 0.25, "the_last_copy's_wavenumbers_cm-1": "401 463 587", "structure_Å": "C 3.43 8.36 0.32; C 3.43 3.15 0.32; C 8.79 5.76 0.32; C 8.80 0.54 0.32"}}, {"copies": 5, "per_nm²": 4.5, "each_further_copy_eV": {"rev-vdW-DF2": 3.71, "r²SCAN+rVV10": 3.7, "optB88-vdW": 3.93, "RPBE": 4.16, "range": "0.46 eV, 12% of their mean size (0.23 eV without RPBE)", "signs": "agree"}, "mean_of_all_copies_eV": {"rev-vdW-DF2": 2.24, "r²SCAN+rVV10": 2.35, "optB88-vdW": 2.23, "RPBE": 2.54}, "in_rev-vdW-DF2": {"copies_by_their_bonds": {"C to 3 Ta": 2, "C to 1 N and 3 Ta": 2, "C to 1 N and 2 Ta": 1}, "bonds_to_the_slab_Å": {"C–N": "1.33 to 1.65", "C–Ta": "2.07 to 2.27"}, "to_the_nearest_other_copy_Å": "3.10 to 5.03", "mean_bader_charge_e": -0.93, "work_function_eV": 5.13, "largest_move_of_a_slab_atom_Å": 0.32, "the_last_copy_is_bonded": "C to 1 N and 2 Ta", "the_last_copy's_wavenumbers_cm-1": "370 505 915", "structure_Å": "C 3.37 8.35 0.35; C 3.28 3.22 -0.20; C 8.69 5.89 -0.14; C 8.75 0.47 0.34; C 5.41 5.23 0.81"}}, {"copies": 6, "per_nm²": 5.4, "each_further_copy_eV": {"rev-vdW-DF2": 3.25, "r²SCAN+rVV10": 3.66, "optB88-vdW": 3.16, "RPBE": 3.54, "range": "0.50 eV, 15% of their mean size (0.50 eV without RPBE)", "signs": "agree"}, "mean_of_all_copies_eV": {"rev-vdW-DF2": 2.41, "r²SCAN+rVV10": 2.56, "optB88-vdW": 2.38, "RPBE": 2.71}, "in_rev-vdW-DF2": {"copies_by_their_bonds": {"C to 3 Ta": 2, "C to 1 N and 2 Ta": 2, "C to 1 N and 3 Ta": 1, "C to 4 Ta": 1}, "bonds_to_the_slab_Å": {"C–N": "1.27 to 1.53", "C–Ta": "2.06 to 2.36"}, "to_the_nearest_other_copy_Å": "3.02 to 3.47", "mean_bader_charge_e": -0.77, "work_function_eV": 5.39, "largest_move_of_a_slab_atom_Å": 0.71, "the_last_copy_is_bonded": "C to 1 N and 2 Ta", "the_last_copy's_wavenumbers_cm-1": "288 455 1063", "structure_Å": "C 8.77 5.76 0.37; C 3.28 8.72 -0.30; C 3.30 2.69 0.23; C 8.80 0.52 0.33; C 5.37 5.19 0.81; C 5.42 0.13 0.79"}}, {"copies": 8, "per_nm²": 7.1, "mean_of_all_copies_eV": {"rev-vdW-DF2": 2.78, "r²SCAN+rVV10": 2.93, "optB88-vdW": 2.77, "RPBE": 3.06}, "in_rev-vdW-DF2": {"copies_by_their_bonds": {"C to 1 N and 2 Ta": 3, "C to 1 N and 3 Ta": 3, "C to 4 Ta": 1, "C to 1 N and 1 Ta": 1}, "bonds_to_the_slab_Å": {"C–N": "1.20 to 1.63", "C–Ta": "2.05 to 2.48"}, "to_the_nearest_other_copy_Å": "3.07 to 3.24", "mean_bader_charge_e": -0.46, "work_function_eV": 5.42, "largest_move_of_a_slab_atom_Å": 1.35, "the_last_copy_is_bonded": "C to 1 N and 2 Ta", "the_last_copy's_wavenumbers_cm-1": "364 478 898", "structure_Å": "C 5.33 -0.09 0.82; C 8.66 5.78 -0.21; C 3.48 7.76 0.21; C 4.74 5.28 1.72; C 10.74 7.87 0.84; C 3.31 3.46 -0.29; C 8.62 0.61 -0.21; C 10.76 2.62 0.81"}}, {"copies": 10, "per_nm²": 8.9, "mean_of_all_copies_eV": {"rev-vdW-DF2": 2.8, "r²SCAN+rVV10": 2.98, "optB88-vdW": 2.79, "RPBE": 3.09}, "in_rev-vdW-DF2": {"copies_by_their_bonds": {"C to 1 N and 4 Ta": 3, "C to 1 N and 1 Ta": 2, "C to 1 N and 3 Ta": 2, "C to 3 Ta": 1, "C to 4 Ta": 1, "C to 1 N and 2 Ta": 1}, "bonds_to_the_slab_Å": {"C–N": "1.19 to 1.57", "C–Ta": "2.03 to 2.56"}, "to_the_nearest_other_copy_Å": "2.78 to 3.25", "copies_under_a_slab_atom": 1, "mean_bader_charge_e": -0.52, "work_function_eV": 5.44, "largest_move_of_a_slab_atom_Å": 1.5, "the_last_copy_is_bonded": "C to 1 N and 2 Ta", "the_last_copy's_wavenumbers_cm-1": "399 503 849", "structure_Å": "C 11.56 8.54 1.94; C 5.11 -0.32 0.38; C 3.31 7.29 0.37; C 3.24 3.09 -0.29; C 1.10 6.99 -1.41; C 8.80 -0.05 0.22; C 7.00 8.26 -0.72; C 4.81 5.12 1.58; C 8.73 6.13 -0.26; C 10.62 2.56 0.91"}}, {"copies": 11, "per_nm²": 9.8, "mean_of_all_copies_eV": {"rev-vdW-DF2": 2.84, "r²SCAN+rVV10": 3.03, "optB88-vdW": 2.83, "RPBE": 3.13}, "in_rev-vdW-DF2": {"copies_by_their_bonds": {"C to 1 N and 1 Ta": 3, "C to 1 N and 3 Ta": 3, "C to 1 N and 4 Ta": 3, "C to 3 Ta": 1, "C to 4 Ta": 1}, "bonds_to_the_slab_Å": {"C–N": "1.19 to 1.63", "C–Ta": "1.97 to 2.76"}, "to_the_nearest_other_copy_Å": "2.34 to 3.24", "copies_under_a_slab_atom": 3, "mean_bader_charge_e": -0.45, "work_function_eV": 5.36, "largest_move_of_a_slab_atom_Å": 1.54, "the_last_copy_is_bonded": "C to 1 N and 4 Ta", "the_last_copy's_wavenumbers_cm-1": "413 471 683", "structure_Å": "C 4.75 5.01 1.54; C 8.70 6.01 -0.22; C 5.44 1.27 0.29; C 2.99 7.18 0.33; C 9.80 8.58 1.79; C 0.28 7.26 -1.13; C 4.93 9.44 0.66; C 6.96 8.25 -0.70; C 3.32 2.98 -0.30; C 9.85 2.63 1.66; C 8.69 0.42 -0.24"}}, {"copies": 12, "per_nm²": 10.7, "mean_of_all_copies_eV": {"rev-vdW-DF2": 2.9, "r²SCAN+rVV10": 3.11, "optB88-vdW": 2.9, "RPBE": 3.22}, "in_rev-vdW-DF2": {"copies_by_their_bonds": {"C to 1 N and 3 Ta": 6, "C to 3 Ta": 2, "C to 1 N and 2 Ta": 2, "C to 1 N and 1 Ta": 1, "C to 1 N and 4 Ta": 1}, "bonds_to_the_slab_Å": {"C–N": "1.19 to 1.60", "C–Ta": "1.98 to 2.58"}, "to_the_nearest_other_copy_Å": "2.30 to 3.09", "copies_under_a_slab_atom": 2, "mean_bader_charge_e": -0.48, "work_function_eV": 5.63, "largest_move_of_a_slab_atom_Å": 1.58, "the_last_copy_is_bonded": "C to 1 N and 4 Ta", "the_last_copy's_wavenumbers_cm-1": "347 662 875", "structure_Å": "C 3.37 7.19 0.56; C 8.81 4.78 0.51; C 10.72 3.51 0.40; C 1.91 0.03 0.43; C 7.39 8.21 -0.57; C 3.31 3.22 -0.23; C 8.88 0.66 0.60; C 4.80 5.00 1.57; C 5.19 9.40 0.47; C 6.61 2.25 0.00; C 10.57 8.34 1.32; C 0.71 6.89 -0.98"}}, {"copies": 13, "per_nm²": 11.6, "mean_of_all_copies_eV": {"rev-vdW-DF2": 3.06, "r²SCAN+rVV10": 3.27, "optB88-vdW": 3.05, "RPBE": 3.38}, "in_rev-vdW-DF2": {"copies_by_their_bonds": {"C to 1 N and 3 Ta": 5, "C to 1 N and 2 Ta": 4, "C to 3 Ta": 2, "C to 1 N and 1 Ta": 1, "C to 1 N and 4 Ta": 1}, "bonds_to_the_slab_Å": {"C–N": "1.20 to 1.55", "C–Ta": "1.96 to 2.55"}, "to_the_nearest_other_copy_Å": "2.36 to 3.13", "copies_under_a_slab_atom": 3, "mean_bader_charge_e": -0.39, "work_function_eV": 5.85, "largest_move_of_a_slab_atom_Å": 1.68, "the_last_copy_is_bonded": "C to 1 N and 2 Ta", "the_last_copy's_wavenumbers_cm-1": "274 747 780", "structure_Å": "C 8.44 0.74 0.56; C 3.23 3.25 -0.24; C 5.13 9.40 0.62; C 4.28 4.83 1.96; C 8.52 5.83 -0.38; C 0.04 2.77 1.02; C 7.29 8.37 -0.68; C 1.91 0.06 0.45; C 10.52 8.42 1.32; C 3.20 7.19 0.66; C 0.66 6.97 -1.05; C 5.42 1.30 0.28; C 7.56 3.77 0.33"}}], "denser_layers": "With 14 copies PET-MAD's relaxations left no such layer: two copies came within bonding distance (64 starts). DFT didn't try that count. So the last row is where the search ended, and a real layer may saturate before or after it.", "unevenness": "In rev-vdW-DF2 these counts lie above patches of a thinner and a denser layer: 5 (0.31 eV a cell), 6 (0.17 eV a cell), 8 (1.11 eV a cell). Either the copies gather into islands, or the denser layer rebuilds the face, or the cell or the search missed a lower arrangement.", "whether_the_methods_agree_on_further_copies": {"margin_eV": 0.05, "on_each_member's_sign": {"agree": 4, "disagree": 0}, "on_each_pair's_order": {"agree": 5, "disagree": 0, "too_close_to_tell": 1}}, "doubts": ["Some of these results are doubtful; see the notes after them."], "notes_on_the_results": {"doubts": ["With 5, 6, 8, 10, 11, 12, 13 in the cell, the vibrating copy is bonded to a light atom of the slab, which is held still. By the reduced mass that can put the bond's stretch a quarter or more too low.", "With 8, 10, 11, 12, 13 in the cell, atoms of the slab move by up to 1.7 Å, which the listed structures don't show. So those energies include a lifting of atoms or a rebuilding of the face, which wasn't searched for itself. They can lie several eV a cell above the lowest, so no further copy's energy is listed between such a row and the next."]}, "run_times": ["a search for a fragment's layers with the learned potential PET-MAD (112 atoms): 3,253 s on 16 vCPUs (AMD EPYC).", "anneals by molecular dynamics, and relaxations with a learned potential, and not DFT, 9 runs (97 to 109 atoms): 83 to 156 s each on one shared H100.", "relaxations with a learned potential, and not DFT, 9 runs (97 to 109 atoms): 1 to 4 s each on one shared H100.", "rev-vdW-DF2 relaxation of a slab in our DFT code, 32 runs (96 to 109 atoms): 72 to 1,778 s each on 16 vCPUs (AMD EPYC, Intel Xeon).", "rev-vdW-DF2 single point on a slab in our DFT code, with a search for lower electronic states, 11 runs (96 to 109 atoms): 51 to 1,876 s each on 16 vCPUs (AMD EPYC, Intel Xeon).", "r²SCAN+rVV10 single point on a slab in our DFT code, with a search for lower electronic states, 10 runs (96 to 109 atoms): 222 to 761 s each on 16 vCPUs (AMD EPYC, Intel Xeon).", "optB88-vdW single point on a slab in our DFT code, with a search for lower electronic states, 10 runs (96 to 109 atoms): 78 to 498 s each on 16 vCPUs (AMD EPYC, Intel Xeon).", "RPBE single point on a slab in our DFT code, with a search for lower electronic states, 10 runs (96 to 109 atoms): 72 to 236 s each on 16 vCPUs (AMD EPYC, Intel Xeon).", "rev-vdW-DF2 force constants of an adsorbate by finite differences in our DFT code, 9 runs (97 to 109 atoms): 124 to 779 s each on 16 vCPUs (AMD EPYC, Intel Xeon)."]}